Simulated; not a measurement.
{"what": "Modifying a surface, as before an etch: added H, on bare GaN(10-10)", "coverage": "18 H atoms in the cell, which is 18.3 per nm², or 3 for each (1×1) cell of the unreconstructed face", "series": "The coverage changes, through 2, 4, 6, 8, 12 and 18 in the cell.", "method": "Plane-wave PAW DFT in our DFT code, with a smooth cutoff centred on 570 eV, a Γ-centred 2×2 mesh, a dipole correction, and Gaussian smearing of 0.02 eV, extrapolated to zero. Slabs and gases were relaxed in r²SCAN+rVV10. RPBE, rev-vdW-DF2 and HSE06 are single points on the r²SCAN+rVV10 structures and lattice, and of those only rev-vdW-DF2 has dispersion. The cell keeps the untreated lattice, so a modified layer can be strained. Energies have no zero-point, thermal or spin–orbit terms, and none is a barrier. Each slab's energy had a search for lower electronic states, spin-polarised ones included (a lighter one in HSE06). Each gas is the lowest of a few shapes, in each functional's own lowest spin, which needn't be the measured ground state.", "starting_surface": "Ga₄₈N₄₈, over 98.6 Å². The slab was cut from the bulk crystal, with 4 bilayers and a bare, relaxed back. The lowest 2 are held.", "search": "Basin hopping with short anneals, on the learned potentials PET-MAD-XS and PET-MAD-S (1.6), which have no spin, tried 21,886 structures, with the added atoms on the surface, in its bonds and beneath it. From the lowest, 400 more were tried on another learned potential. The lowest structures on like materials and with other added elements were also tried here, first on a learned potential. The surface's own atoms could move, but none was added or lost. A structure didn't count if a molecule had come off (but for a hydride that hydrogen bonds hold), if two like added atoms had bonded, if one lay among the held atoms, or if it stood over 6 Å above the starting top. DFT calculated 20 of them and relaxed 8, with PET-MAD-S choosing the optimiser's steps. The lowest in this cell needn't be the real surface's form, nor one that it can reach.", "known_errors": "This surface's values haven't been checked against measurements. On elemental metals, r²SCAN+rVV10 overbound 14 measured adatoms by a mean 12% of their bonds (0.41 eV), and RPBE erred by 5%. Against nine measured enthalpies of reactions among main-group gases, the bare electronic energies were off by a mean 2% (0.16 eV) in r²SCAN+rVV10, 8% in RPBE, 5% in rev-vdW-DF2 and 2% in HSE06. Against four of tungsten's fluorides, which also lack spin–orbit coupling, r²SCAN+rVV10 overbound by a mean 7% (0.9 eV). Removal energies haven't been checked against measurements, and aren't etch rates. They can jump by several eV between coverages, with how well the hole heals. Of about 1,600 whose remaining atoms another calculation also reached, a fifth were over 10% lower with the rest in its lowest known form. RPBE's removal energies can be far below the others'. In one test each on Si, TiN and HfO₂, relaxing the slabs in RPBE at its own volume raised them by 1, 5 and 19% (up to 0.65 eV), which closed under a fifth of that difference. A second search, twice as hard and from another seed, ended over 0.05 eV a cell above or below the first in 3 of 78 plain overlayers, and in 33 of 76 rebuilt layers. Those 33 differed by a median 3% of the mean reaction energy (0.04 eV), and four by over 10%. On the same structures and one k-point, VASP differed from our DFT code by a mean 0.7% in both 173 reaction energies (0.01 eV) and 100 removal energies (0.03 eV). Lower structures can still have been missed. A rebuilt layer's shift of levels depends on the structure that its search ended in, which all the methods share. In 76 such layers a second search moved it by a mean 22% (0.24 eV) in r²SCAN+rVV10, and by up to 2 eV, with a change of sign. It moved 78 plain overlayers' shifts by a mean 4%, and seven of those by 0.05 to 0.5 eV.", "lowest_structure_in_r²SCAN+rVV10": "Back bonds broken in the cell: 4. Added atoms that lie beneath a neighbour, other than H on N, O or a halogen: 1. Atoms other than H, N, O, S and halogens that lie over 1.2 Å from the starting places that they best match: 1 Ga (up to 4.5 Å; 1 lifted by over 1.5 Å, and at most 3.8).", "reaction_energies_eV (negative is downhill)": [{"reaction": "1/2 H₂(g) → H(surface)", "mean_from_the_starting_surface": {"r²SCAN+rVV10": -0.57, "RPBE": -0.44, "rev-vdW-DF2": -0.51, "HSE06": -0.57}, "methods_on_its_sign": "they agree", "mean_from_12_to_18_in_the_cell": {"r²SCAN+rVV10": 0.19, "RPBE": 0.21, "rev-vdW-DF2": 0.19, "HSE06": 0.17}}, {"reaction": "H(g) → H(surface)", "mean_from_the_starting_surface": {"r²SCAN+rVV10": -2.91, "RPBE": -2.73, "rev-vdW-DF2": -2.94, "HSE06": -2.84}, "methods_on_its_sign": "they agree"}], "taking_off_an_atom": {"about": "The energy to take one atom of the surface into the gas, alone or with ligands from within 5 Å. PET-MAD-S ranked up to 12 unlike atoms that have enough within that reach, mostly with only their own and the nearest others, and DFT relaxed what the easiest of those left behind. That had no further search, so each value is an upper bound on its reaction's energy in this cell. A lone atom was taken from a modified site. Bonds and moves are net changes, since a like atom can drop into the hole. Only these products were tried.", "from_this_surface": [{"leaves_as": "NH₃(g)", "its_unpaired_electrons_in_r²SCAN+rVV10": 0, "energy_eV": {"r²SCAN+rVV10": 2.62, "RPBE": 1.39, "rev-vdW-DF2": 2.02, "HSE06": 2.26}, "methods_on_the_sign": "they agree", "bonds_cut": {"Ga–N": 3, "Ga–H": 2}, "net_bonds_gained_by_the_rest": {"Ga–Ga": 1, "Ga–N": 1}, "its_ligands": "It had 1 of its 3 ligands, and took 2 from other atoms.", "atoms_tried": 6, "largest_move_of_the_rest_Å": 1.35}]}, "the_modified_layer": {"about": "All in r²SCAN+rVV10, as means over each group. For the surface's own atoms, two numbers are the values before and after the modification. Bonds are judged by distance. A back bond joins two of the starting surface's atoms, other than H and terminal groups, and counts as broken once it's 25% longer or another atom has gone into it. ICOHP (more negative for a stronger covalent bond, and not a bond energy) and the bond order ICOBI come from our DFT code's own, still provisional projection, and compare only between bonds of the same elements. Bader's charges are left out where their basins are in doubt. Löwdin's depend on the projection, and show only trends.", "added_atoms": [{"atoms": "9 H, bonded to 1 N", "height_over_those_Å": 0.73, "Bader_charge_e": 0.38, "Löwdin_charge_e": 0.31, "H–N": {"length_Å": 1.022, "ICOHP_eV": -8.98, "ICOBI": 0.85}}, {"atoms": "8 H, bonded to 1 Ga", "height_over_those_Å": 0.97, "Bader_charge_e": -0.4, "Löwdin_charge_e": -0.12, "H–Ga": {"length_Å": 1.554, "ICOHP_eV": -5.91, "ICOBI": 0.89}}, {"atoms": "1 H, bonded to 2 Ga, with at least one of those over 0.6 Å above it", "height_over_those_Å": 0.02, "Bader_charge_e": -0.47, "Löwdin_charge_e": -0.12, "H–Ga": {"length_Å": 1.727, "range_Å": [1.64, 1.82], "ICOHP_eV": -3.45, "ICOBI": 0.45}}], "lowest_and_highest_added_atom_over_the_starting_top_Å": [-1.85, 3.96], "mean_distance_to_the_nearest_like_added_atom_Å": {"H": 2.27}, "the_surface's_atoms": [{"atoms": "6 Ga, bonded to 1 H of the added atoms", "rise_Å": 0.34, "Bader_charge_e": [1.55, 1.52], "change_of_Löwdin_charge_e": -0.21, "back_bonds_an_atom": {"before": 3.0, "kept": 3.0, "new": {"Ga": 0.2}}, "kept_back_bonds": {"to": "N", "length_Å": [1.867, 1.96], "ICOHP_eV": [-6.69, -5.32], "ICOBI": [0.85, 0.66]}}, {"atoms": "1 lifted Ga, bonded to 4 H of the added atoms", "rise_Å": 3.76, "Bader_charge_e": [1.68, 1.1], "change_of_Löwdin_charge_e": -0.64, "back_bonds_an_atom": {"before": 4.0, "kept": 0.0, "broken": 4.0, "new": {"Ga": 1.0}}}, {"atoms": "7 N, bonded to 1 H of the added atoms", "rise_Å": -0.06, "Bader_charge_e": [-1.61, -1.5], "change_of_Löwdin_charge_e": 0.03, "back_bonds_an_atom": {"before": 3.3, "kept": 2.9, "broken": 0.4}, "kept_back_bonds": {"to": "Ga", "length_Å": [1.879, 1.947], "ICOHP_eV": [-6.7, -5.61], "ICOBI": [0.819, 0.663]}}, {"atoms": "1 N, bonded to 2 H of the added atoms", "rise_Å": 0.17, "Bader_charge_e": [-1.59, -1.33], "change_of_Löwdin_charge_e": 0.11, "back_bonds_an_atom": {"before": 3.0, "kept": 2.0, "broken": 1.0}, "kept_back_bonds": {"to": "Ga", "length_Å": [1.846, 1.983], "ICOHP_eV": [-7.24, -5.15], "ICOBI": [0.916, 0.61]}}], "broken_back_bonds_in_the_cell": 4}, "levels_eV": {"about": "The edges are the highest filled and lowest empty levels on the mesh, from the vacuum over the top face. The whole slab's are often states of its untreated back, so the upper half's take only levels with a third or more of their weight above about the starting slab's middle, and can jump by 1 eV or more as a level crosses that share. They are a thin slab's, which may be surface states, and aren't the bulk's ionisation energy or electron affinity.", "edges": {"r²SCAN+rVV10": {"before": {"whole_slab": [-5.87, -3.91], "upper_half": [-5.87, -3.91]}, "after": {"whole_slab": [-6.51, -4.26], "upper_half": [-6.74, -2.92]}}, "HSE06": {"before": {"whole_slab": [-6.27, -3.46], "upper_half": [-6.27, -3.46]}, "after": {"whole_slab": [-7.06, -3.96], "upper_half": [-7.3, -2.58]}}}, "rise_of_the_vacuum_level_over_the_held_atoms'_potential": {"r²SCAN+rVV10": 0.59, "RPBE": 0.69, "rev-vdW-DF2": 0.48, "HSE06": 0.74}}, "other_structures": {"others_that_r²SCAN+rVV10_relaxed_to_within_0.01_to_0.2_eV_a_cell": 2}, "structure": {"about": "Relaxed in r²SCAN+rVV10, in Cartesian Å, and without its 48 deepest atoms.", "cell": [[10.845, 0.0, 0.0], [-4.937, 9.095, 0.0], [0.0, 0.0, 29.0]], "added": ["H -1.84 7.13 15.09", "H -4.02 8.16 13.89", "H 3.21 0.35 13.75", "H 0.38 2.62 12.75", "H 3.21 4.10 12.73", "H 8.43 1.09 12.72", "H 0.85 8.49 12.70", "H 6.01 5.58 12.69", "H -2.02 7.15 12.62", "H 4.65 1.99 12.28", "H -0.96 5.10 12.06", "H 4.71 8.09 12.05", "H 7.13 3.54 12.05", "H 1.88 6.58 12.04", "H 1.69 0.65 11.92", "H 3.67 1.50 11.11", "H 2.15 2.39 10.31", "H 2.87 1.06 9.29"], "others": ["Ga -2.48 8.12 14.10", "N 4.66 1.69 11.30", "Ga 0.13 3.03 11.27", "Ga 0.59 8.99 11.26", "Ga 2.99 4.54 11.25", "Ga 5.78 6.05 11.23", "Ga 8.25 1.49 11.23", "N -0.78 4.77 11.11", "Ga -2.31 7.68 11.10", "N 2.05 6.25 11.09", "N 7.30 3.22 11.09", "N 4.86 7.78 11.09", "N 1.79 0.29 10.97", "N 1.79 3.35 10.26", "N -0.94 1.75 10.24", "Ga 0.05 0.08 10.24", "N 4.65 4.76 10.24", "Ga 5.57 3.07 10.23", "N 7.14 0.21 10.23", "N -3.39 6.30 10.23", "N -0.58 7.81 10.22", "Ga 0.32 6.09 10.22", "Ga 3.14 7.61 10.22", "Ga -2.49 4.60 10.22", "N 5.88 2.48 8.42", "Ga -1.24 2.28 8.42", "Ga 6.82 0.76 8.41", "Ga 4.35 5.31 8.41", "N -2.17 4.00 8.40", "N 3.42 7.03 8.40", "N 0.62 5.52 8.40", "Ga 7.13 6.84 8.40", "N 6.20 8.55 8.40", "Ga 1.55 3.80 8.39", "Ga -0.88 8.31 8.38", "N 3.11 0.92 8.30", "Ga 6.97 3.80 7.49", "Ga 4.50 8.36 7.49", "Ga 1.72 6.83 7.49", "Ga 4.19 2.31 7.49", "Ga -1.08 5.32 7.49", "N 3.25 4.00 7.48", "N 0.46 2.48 7.48", "N 8.51 0.97 7.48", "N 6.04 5.51 7.48", "N -2.01 7.02 7.47", "Ga 1.36 0.76 7.47", "N 0.80 8.54 7.47"]}, "beyond_DFT": {"method": "The RPA is exact exchange and the random-phase approximation's correlation on PBEsol's orbitals, in our DFT code, as single points without spin on the r²SCAN+rVV10 structures, and rSE adds renormalised single excitations. The slabs have one shifted k-point, or 2×2 where that needed a large correction, and 10 Å or more of vacuum, and the response a cutoff of 200 eV, with our DFT code's own corrections for the mesh and that cutoff. A 2×2 mesh moved three such energies by at most 2%, and six with large corrections by 1 to 22% (about 0.02 eV at most). 400 eV moved three on Si(100) by about 1%. These values haven't been checked against measurements.", "k_mesh": "1×1", "reaction": "1/2 H₂(g) → H(surface)", "mean_from_the_starting_surface_eV": {"RPA": -0.48, "RPA+rSE": -0.46}}, "run_times": ["r²SCAN+rVV10 relaxation of the starting surface in our DFT code, with other functionals' single points (96 atoms): 776 s on 16 vCPUs (AMD EPYC).", "r²SCAN+rVV10 relaxations of a gas in our DFT code, with other functionals' single points, 3 runs (1 to 4 atoms): 29 to 164 s each on 8 vCPUs (AMD EPYC).", "relaxations with the treatment undone, on the learned potential PET-MAD-S (1.6): 30 s on 16 vCPUs (Intel Xeon).", "HSE06 single points in our DFT code, from r²SCAN+rVV10's states, 2 runs (96 to 114 atoms): 29 to 54 s each on one H100.", "basin hopping on the learned potentials PET-MAD-XS and PET-MAD-S (1.6), 2 runs (114 atoms): 3,035 to 3,300 s each on 16 vCPUs (Intel Xeon).", "random changes to structures, with no calculation, 2 runs: 8 s each on 4 vCPUs (AMD EPYC, Intel Xeon).", "relaxations with a learned potential, and not DFT, 4 runs (114 atoms): 1 to 38 s each on one shared H100.", "r²SCAN+rVV10 relaxations of a coverage's candidates in our DFT code, with other functionals' single points (114 atoms): 1,657 s on 16 vCPUs (AMD EPYC).", "r²SCAN+rVV10 relaxations of the surfaces that products leave behind, in our DFT code, with other functionals' single points (110 atoms): 2,393 s on 16 vCPUs (AMD EPYC).", "the RPA on PBEsol's orbitals, in our DFT code, 3 runs (2 to 114 atoms): 11 to 44 s each on one H100."]}